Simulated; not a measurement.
{"formula": "Zr2Ag3", "space_group": "P4/nmm", "property": "magnetic moments under pressure", "method": {"name": "r²SCAN, from cells of slightly less and more volume with the shape and atoms relaxed, at 0 K", "program": "dft", "known_error": "In our tests of r²SCAN on three strongly magnetic metals, the net moment's fall with pressure was within 12% of the measured one in two of them, but three times too small in YFe₂, and in 29 crystals whose d ln m/d ln V was 1 or more, another meta-GGA found no magnetic order in half, and typically differed by a factor of two in the rest."}, "notes": ["The remaining notes are on the crystal's structure and ground state.", "r²SCAN can give a metal moments that are too large, or that the real one lacks, and can choose the wrong order."], "values": {"log_moment_slope_with_log_volume": 0.87, "hydrostatic_bulk_modulus_GPa": 118}, "structure": {"origin_choice": 2, "cell": {"a": 3.519, "c": 15.618}, "sites": [["Zr", "2c", 0.25, 0.25, 0.0602], ["Zr", "2c", 0.25, 0.25, 0.6462], ["Ag", "2c", 0.25, 0.25, 0.2543], ["Ag", "2c", 0.25, 0.25, 0.4548], ["Ag", "2c", 0.25, 0.25, 0.8383]], "relaxed_in": "r²SCAN", "starting_structure": "a calculated one, made by putting other elements into a structure from the Materials Project or the Crystallography Open Database and relaxing it with the learned potential PET-OMat"}, "ground_state": {"method": "r²SCAN", "program": "dft", "energy_above_hull_meV_per_atom": 15, "magnetic_order": "antiferromagnetic"}, "notes_on_the_results": {"notes": ["With 2% less and more volume (steps of 0.02 in ln V), and the shape and atoms relaxed, in the same magnetic order, the pressure changes by +2.47 and −2.25 GPa, which is a bulk modulus of 118 GPa. Each 1% of volume changes a by 0.34% and c by 0.32%.", "The integral of the spin density's size, which is 0.13 μB per atom, changes by −1.67% when squeezed and by +1.83% when stretched, so d ln m/d ln V is 0.87."]}, "run_times": {"this_property": ["r²SCAN relaxation in a fixed cell, 7 runs (10 atoms, 484 k-points, spin-polarised): from 17 s (1 step) to 54 s (3 steps) on 16 vCPUs (AMD EPYC), summing to 4.3 min."]}}